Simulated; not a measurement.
{"formula": "YAgS2", "space_group": "I4_1md", "property": "refractive index and optical absorption", "method": {"name": "r²SCAN by independent particles, moved to HSE06's gap, without excitons, local fields, phonons or spin–orbit coupling", "program": "dft", "known_error": "In our tests on 54 crystals with direct gaps over 1.2 eV, it missed the refractive index measured below the gap by 3% on average, while Abbe numbers were about a quarter too high, and absorption near the edge was often only half the measured."}, "notes": ["The onsets share the error of HSE06's gap. In our tests on 80 compounds of Cu or Ag, HSE06 missed the measured gap by 0.35 eV on average, and was usually too narrow.", "The remaining notes are on the crystal's structure and ground state.", "r²SCAN puts Cu's and Ag's filled d levels too high, so such a compound's gap is typically 0.6 to 1.1 eV too narrow, and can close."], "caution": "Some of these results are doubtful; see the notes after them.", "values": {"refractive_index_at_long_wavelengths": 2.55, "electronic_permittivity": 6.49, "refractive_index_at_589_nm": 2.72, "refractive_index_at_589_nm_by_polarisation": {"across c": 2.76, "along c": 2.64}, "birefringence_at_long_wavelengths": 0.091, "birefringence_at_589_nm": 0.119, "abbe_number": null, "onset_of_direct_absorption_at_1_per_μm_eV": 3.23, "onset_above_band_gap_eV": 1.35, "onset_of_direct_absorption_at_10_per_μm_eV": 3.57, "direct_absorption_at_589_nm_per_μm": 0, "efficiency_of_an_ideal_solar_cell_0.5_μm_thick_by_direct_absorption_percent": 1.3}, "structure": {"cell": {"a": 5.425, "c": 11.956}, "sites": [["Ag", "4a", 0, 0, 0], ["Y", "4a", 0, 0, 0.4629], ["S", "4a", 0, 0, 0.2312], ["S", "4a", 0, 0, 0.6902]], "relaxed_in": "r²SCAN", "starting_structure": "a calculated one from the Alexandria database"}, "ground_state": {"method": "r²SCAN", "program": "dft", "energy_above_hull_meV_per_atom": 21, "magnetic_order": "none"}, "notes_on_the_results": {"notes": ["Every transition is moved up by 0.59 eV, which makes the least direct gap 3.15 eV, as in HSE06. The band gap in HSE06 is 1.88 eV, and without phonons nothing is absorbed between the two.", "The transition across r²SCAN's least direct gap, at Γ, is allowed: its Kane energy 2|p|²/m is 2.97 eV, as a mean over polarisations (0.00 across c and 8.9 along c).", "Some polarisation reaches 1 per μm at 3.16 eV, and at 3.47 eV all of them do, a spread of 0.31 eV. By axis, it is first reached at 3.47 eV across c and 3.16 eV along c.", "Up to 10 eV, the mean ε₂, smoothed by 0.1 eV, has peaks of 11 at 4.4 eV and 8.6 at 6.9 eV.", "The mean index rises by 0.1547 from 656 to 486 nm, for an Abbe number of 11.1, which doesn't count, since with phonons the crystal would absorb some of that light across its indirect gap.", "Sunlight (AM1.5G) offers 17.6 mA/cm² above the band gap of 1.88 eV, of which a film 500 nm thick on a mirror, with no reflection at its front, absorbs 1.0 by direct transitions. With only the radiative loss of a perfect absorber with that gap, a film's efficiency would be 1.3%. With so indirect a gap a real film also absorbs with a phonon's help, as silicon does, and could be far more efficient.", "The remaining notes are on the crystal's structure and ground state.", "The crystal's relaxation began in space group Cc with 8 atoms in the primitive cell, and ended within 0.03 Å of the higher symmetry of space group I4_1md.", "The crystal lies 21 meV per atom above another structure of this formula, one built by analogy with a form of YCuS₂, in space group Pnma."]}, "run_times": {"this_property": ["HSE06 single point with band energies (8 atoms, 75 k-points, bands at 6 k-points): 28 s on 16 vCPUs (Intel Xeon).", "r²SCAN single point with independent-particle optics (8 atoms, 100 k-points, 86 bands, k·p interpolation between the k-points): 92 s on 4 vCPUs (Intel Xeon).", "r²SCAN single point with independent-particle optics (8 atoms, 100 k-points, 1 k-point for the optics, 26 empty bands): 25 s on 4 vCPUs (Intel Xeon).", "Together these used 15 vCPU-minutes."]}}